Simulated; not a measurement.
{"formula": "C6H5O7PSSn2", "space_group": "P-1", "property": "relaxed structure and formation energy", "method": {"name": "r²SCAN+rVV10", "program": "dft", "known_error": "On molecular and organic crystals with hydrogen in our tests, none with a Hubbard U, it put 14 formation energies 0.1 eV per atom below their measured enthalpies, and made volumes 5% too small, on average. Its competing phases and elements may have used any of our builds. Put on one zero, their energies agreed within 0.13 meV per atom in nine of ten, but about one magnetic run in fifty ended in another state."}, "notes": ["The values with spin–orbit coupling rest on a further run, with no atom moved. All the others leave it out.", "The hull is built from a list of measured and predicted phases of these elements, in the same method. Most of those were relaxed by a learned potential and then loosely by DFT, which in a few left the potential's cell as it was.", "The formation energy leaves out zero-point energy, which matters with so much hydrogen.", "An organic compound can lie far above the hull and still keep, since its bonds change only over high barriers.", "The groups are judged by their atoms' distances, and leave out bonds to metals.", "A label such as Sn1 counts that element's sites, in the structure's order.", "Our list of phases has no other structure of this formula, so none was compared.", "The gap in r²SCAN+rVV10 is typically 20 to 30% too narrow, by our tests."], "values": {"formation_energy_eV_per_atom": -0.846, "energy_above_hull_meV_per_atom": 237, "cohesive_energy_eV_per_atom": 5.0, "band_gap_eV": 3.46, "gap_is_direct": false, "least_direct_gap_eV": 3.55, "density_g_per_cm3": 2.97, "volume_Å3_per_atom": 12.45, "magnetic_order": "none", "formation_energy_with_spin_orbit_eV_per_atom": -0.844, "band_gap_with_spin_orbit_eV": 3.46, "least_direct_gap_with_spin_orbit_eV": 3.54, "covalent_groups_of_non_metals_per_formula_unit": {"OH": 1, "C6H4O6PS": 1}, "dimensions_of_bonding": 2, "is_polar": false, "nearest_neighbours_Å": {"H–O": 0.97, "H–C": 1.08, "C–C": 1.39, "O–S": 1.46, "P–O": 1.52, "Sn–O": 2.12}, "neighbours": {"Sn1": "5 O at 2.12 to 2.66 Å", "Sn2": "4 O at 2.13 to 2.40 Å [SnO₄, all to one side, with angles of 70 to 139°]", "H1": "1 O at 0.97 Å, facing 1 O at 1.95 Å (O–H···O 149°)", "H2, H3, H4 and H5": "1 C at 1.08 Å", "C1": "2 C at 1.39 Å (121° apart) and 1 S at 1.77 Å", "C2, C3, C4 and C6": "1 H at 1.08 Å and 2 C at 1.39 to 1.40 Å (C–C–C 119 to 121°)", "C5": "2 C at 1.39 and 1.40 Å (120° apart) and 1 P at 1.79 Å", "P": "3 O (1 at 1.52, 1 at 1.54 and 1 at 1.55 Å) and 1 C at 1.79 Å", "O1": "1 H at 0.97 Å and 2 Sn at 2.12 and 2.16 Å (Sn–O–Sn 113°)", "O2 and O3": "1 S at 1.46 to 1.48 Å and 1 Sn at 2.40 to 2.52 Å (S–O–Sn 131 to 136°)", "O4": "1 P at 1.54 Å and 2 Sn at 2.33 and 2.66 Å", "O5": "1 S at 1.47 Å", "O6": "1 P at 1.52 Å and 1 Sn at 2.13 Å (P–O–Sn 135°)", "O7": "1 P at 1.55 Å and 2 Sn at 2.24 and 2.39 Å", "S": "3 O (1 at 1.46, 1 at 1.47 and 1 at 1.48 Å) and 1 C at 1.77 Å"}, "shortest_distances_of_other_pairs_Å": {"Sn–Sn": 3.57}, "lowest_mixture_of_other_formulas": [{"formula": "Sn(PO4)(OH)", "space_group": "P2_1/c", "share_of_atoms": 0.364, "formation_energy_eV_per_atom": -2.033, "structure_is_by_analogy": true}, {"formula": "C", "share_of_atoms": 0.25}, {"formula": "H2O", "space_group": "R-3", "share_of_atoms": 0.136, "formation_energy_eV_per_atom": -1.067, "structure_is_from": "the Materials Project"}, {"formula": "CH4", "space_group": "I-43m", "share_of_atoms": 0.114, "formation_energy_eV_per_atom": -0.258, "structure_is_from": "the Materials Project"}, {"formula": "SnO2", "space_group": "P4_2/mnm", "share_of_atoms": 0.068, "formation_energy_eV_per_atom": -1.953, "structure_is_from": "the Materials Project"}, {"formula": "SnS2", "space_group": "P-3m1", "share_of_atoms": 0.068, "formation_energy_eV_per_atom": -0.521, "structure_is_from": "the Materials Project"}], "energy_above_that_mixture_meV_per_atom": 237}, "measured": ["Measured at an unlisted temperature: a = 7.005 Å, b = 8.487 Å, c = 10.057 Å, α = 81.10°, β = 86.17° and γ = 75.25° (Maniam and Stock, Acta Crystallographica C, 2011; COD 2018106). The relaxed volume is 4.1% smaller. In the measured cell, the relaxed fractional coordinates put every atom but H within 0.12 Å of its measured place, and every H within 0.52 Å. A measured place of H is often rough, above all where it was found with X-rays, which hardly see H and put it too near the atom that it is bonded to.", "Measured: volume 12.98 Å³/atom (293 K, diffraction)."], "structure": {"cell": {"a": 6.904, "b": 8.318, "c": 9.978, "alpha": 81.28, "beta": 87.04, "gamma": 75.29}, "sites": [["Sn", "2i", 0.1385, 0.1167, 0.3516], ["Sn", "2i", 0.3127, 0.3425, 0.5777], ["H", "2i", 0.0566, 0.6998, 0.4522], ["H", "2i", 0.1578, 0.8957, 0.1313], ["H", "2i", 0.2683, 0.4335, 0.9655], ["H", "2i", 0.2554, 0.0392, 0.9113], ["H", "2i", 0.3757, 0.5744, 0.7479], ["C", "2i", 0.2046, 0.6576, 0.0593], ["C", "2i", 0.2036, 0.8267, 0.0464], ["C", "2i", 0.2664, 0.5654, 0.9531], ["C", "2i", 0.2589, 0.9067, 0.9238], ["C", "2i", 0.3168, 0.8165, 0.8147], ["C", "2i", 0.3239, 0.6457, 0.831], ["P", "2i", 0.3756, 0.9223, 0.6532], ["O", "2i", 0.0586, 0.2973, 0.4867], ["O", "2i", 0.0901, 0.3476, 0.7706], ["O", "2i", 0.1461, 0.3858, 0.1981], ["O", "2i", 0.2112, 0.9316, 0.5522], ["O", "2i", 0.2428, 0.5871, 0.3222], ["O", "2i", 0.3995, 0.0917, 0.6803], ["O", "2i", 0.4218, 0.1812, 0.3972], ["S", "2i", 0.1221, 0.5612, 0.2146]], "relaxed_in": "r²SCAN+rVV10", "before_relaxation": {"source": "a measured one from the Crystallography Open Database", "space_group": "P-1", "cell": {"a": 7.005, "b": 8.487, "c": 10.057, "alpha": 81.1, "beta": 86.17, "gamma": 75.25}, "sites": [["Sn", "2i", 0.1464, 0.1174, 0.3528], ["Sn", "2i", 0.3139, 0.3367, 0.5793], ["H", "2i", 0.0508, 0.6605, 0.4956], ["H", "2i", 0.182, 0.8797, 0.1211], ["H", "2i", 0.2545, 0.4641, 0.9611], ["H", "2i", 0.2649, 0.0139, 0.9163], ["H", "2i", 0.3513, 0.5956, 0.7577], ["C", "2i", 0.2058, 0.6603, 0.0594], ["C", "2i", 0.2121, 0.8237, 0.0469], ["C", "2i", 0.257, 0.5742, 0.9521], ["C", "2i", 0.2628, 0.9037, 0.9246], ["C", "2i", 0.3107, 0.8203, 0.8141], ["C", "2i", 0.3125, 0.6541, 0.8299], ["P", "2i", 0.3703, 0.9245, 0.6535], ["O", "2i", 0.067, 0.2917, 0.4877], ["O", "2i", 0.0823, 0.354, 0.7681], ["O", "2i", 0.1585, 0.3904, 0.2013], ["O", "2i", 0.2102, 0.9339, 0.5535], ["O", "2i", 0.2427, 0.5933, 0.3215], ["O", "2i", 0.392, 0.0915, 0.6811], ["O", "2i", 0.429, 0.1751, 0.3976], ["S", "2i", 0.1283, 0.5638, 0.2163]]}}, "notes_on_the_results": {"notes": ["DFT reaches this structure both by itself and after a learned potential has taken the relaxation's first steps. No distortion of lower symmetry was looked for, except any that an order of spins or orbitals brings, so the crystal may be unstable against one.", "Through its 5 O, Sn1 shares edges with 2 Sn, and corners with 3 P and 1 S. Through its 4 O, Sn2 shares an edge with 1 Sn, and corners with 2 P and 1 S. Through its 3 O, P shares corners with 5 Sn. Through its 3 O, S shares corners with 2 Sn. That count leaves out C.", "The strongest bonds, judged by their lengths, form layers, and the shortest contact between those is H–O at 2.63 Å. Between atoms other than H it is Sn–O at 2.66 Å.", "The formation energy is relative to grey Sn, H₂ molecules, graphite, black P (measured enthalpies usually start from red P or else from white P, which lies higher), O₂ molecules and orthorhombic S₈.", "The relaxed crystal is itself among the listed phases, and the Materials Project or the COD lists a sample in its space group.", "No moments survive from a start with parallel spins.", "The band gap is indirect, from Γ to the zone-boundary point k = (0.5, 0, 0.5). The least direct gap lies at the zone-boundary point k = (0, 0.5, 0). Here k is in the reciprocal axes of the conventional cell."]}, "run_times": {"relaxation_and_ground_state": ["The learned potential PET-MAD, first guess at the structure, which DFT may not use (44 atoms): 40 s on 4 vCPUs (AMD EPYC).", "r²SCAN+rVV10 single point, 3 runs (44 atoms): from 7 s (12 k-points) to 18 s (18 k-points, spin-polarised) on 16 vCPUs (AMD EPYC), summing to 37 s.", "r²SCAN+rVV10 relaxation, 4 runs (44 atoms): from 18 s (12 k-points, 6 steps) to 37 s (18 k-points, 15 steps) on 16 vCPUs (AMD EPYC), summing to 1.8 min.", "r²SCAN+rVV10 single point with band energies, 4 runs (44 atoms, 18 k-points): from 11 s (bands at 15 k-points) to 50 s (bands at 53 k-points) on 16 vCPUs, summing to 89 s.", "r²SCAN+rVV10+SOC single point with band energies (44 atoms, 12 k-points, bands at 13 k-points): 32 s on 16 vCPUs (AMD EPYC).", "Together these used 74 vCPU-minutes."]}}